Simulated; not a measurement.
{"property": "charge levels of a point defect", "host": "silicon", "formula": "Si", "space_group": "Fd-3m", "defect": "Au on a site of Si", "symbol": "Au_Si", "method": "The defects' values and the gaps are calculated by DFT, and not measured. The main ones are the hybrid HSE06's, with r²SCAN's beside them where those were obtained. The program is the DFT code, a plane-wave PAW code, at 420 eV, with one mean-value k-point in each supercell. In every functional the cell is held at r²SCAN's lattice, and the host's sites and the distances between them are r²SCAN's. At each charge r²SCAN relaxed many starts in the small cell (sites, bonds made or broken, spins and random moves), and the best of those in the main cell. HSE06 then relaxed the best few at the charges that might be stable, with further starts where a carrier might settle on one atom. In the main cell the lowest states' energies add r²SCAN's change from that k-point to a 2×2×2 mesh. Charged cells have Kumagai and Oba's correction (Phys. Rev. B 89, 195205), by our own code, with the static permittivity. Band edges are the perfect crystal's in the same functional, a hybrid's from a coarse mesh plus r²SCAN's change to a fine one, and they aren't shifted to the measured gap. As a check of the size, r²SCAN's lowest structures were relaxed again in the large cell. There is no spin–orbit coupling, dispersion term or vibrational energy. Each run's spin is collinear and fixed. Open shells with no net spin were tried only on dangling bonds in a covalent crystal, or where some moments had turned over by themselves. Holes on separate anions were mostly tried only with parallel spins, so their net spin is undecided.", "known_error": "Against 60 measured levels of pairs, most of them in Si and none a deep one in an oxide, this method's HSE06 missed by 0.09 eV on average and by at most 0.42, so close levels or spins may be in the wrong order, and 14 of the 60 came out metastable or at or beyond a band's edge. Against 18 measured binding energies HSE06 missed by 0.21 eV on average and by at most 0.74, nearly always binding too strongly. Other functionals' values weren't checked against measurements. Levels in wide-gap oxides and nitrides are probably less sure, since they move with the share of exact exchange. The large cell moved about 95% of r²SCAN's levels and bindings by 0.09 eV or less, though it tends to move a layered host's further. Searching 61 defects again, with three times the random moves, found a lower state in HSE06 for 5 of them, by 0.2 to 0.5 eV, and at 7 of 183 stable charges.", "definitions": "Each charge has the lowest sites, shape and spin that were found for it, so a level may join states on unlike sites. Levels are thermodynamic. Stable charges, structures and unlabelled values are HSE06's. A level at or just beyond an edge is of a localised state, and may lie inside the real gap, above all where HSE06's is too narrow. Another functional's values are for the same charges, from its own valence band, and may lie outside its own gap. They're left out where no such state was obtained in it, or its lowest isn't counted. A state isn't counted if a carrier has over 30% of its weight spread on the far half of the atoms, so shallow, hydrogen-like levels are missing, and such a donor or acceptor shows as charged across the gap. Nor is one in which the host breaks down at an extreme charge, by joining its anions with more holes than the parts bring or by further atoms leaving their sites, though most that have a milder charge's shape do count, as do most pairs with v_O at +2. Such states weren't searched in full. A state's energy is its cell's less the perfect cell's, with its electrons exchanged at the valence band's top and no reservoir for its atoms. Its nearest atoms are in Å from its middle. An atom's moment is the spin in its share of the cell, which can be a neighbour's dangling bond's. A small v is a vacancy.", "notes_with_values_in_HSE06_unless_they_name_another_method": ["Some of these results are doubtful; see the notes after them."], "band_gap_eV": {"HSE06": 1.14, "r2SCAN": 0.77}, "stable_charges_in_HSE06": [1, 0, -1], "charge_transition_levels": [{"transition": "(+1/0)", "above_valence_band_eV": {"HSE06": 0.19, "r2SCAN": 0.08, "r2SCAN_in_the_large_cell": 0.1}, "below_conduction_band_in_HSE06_eV": 0.96}, {"transition": "(0/-1)", "above_valence_band_eV": {"HSE06": 0.68, "r2SCAN": 0.52, "r2SCAN_in_the_large_cell": 0.51}, "below_conduction_band_in_HSE06_eV": 0.46}], "levels_at_or_just_beyond_an_edge_in_HSE06": [{"transition": "(+2/+1)", "above_valence_band_eV": {"HSE06": -0.08, "r2SCAN": -0.15, "r2SCAN_in_the_large_cell": -0.1}, "below_conduction_band_in_HSE06_eV": 1.23}, {"transition": "(-1/-2)", "above_valence_band_eV": {"HSE06": 1.18, "r2SCAN": 0.94, "r2SCAN_in_the_large_cell": 0.93}, "below_conduction_band_in_HSE06_eV": -0.04}], "states": [{"method": "HSE06, with r²SCAN's change to the finer mesh in its energy", "charge": 3, "stable_for_fermi_levels_eV": null, "net_spin_μB": 0, "structure": "One Au lies on a 4-fold site of Si, with 4 Si at 2.48 to 2.50 Å.", "energy_eV": {"HSE06": -12513.658}, "of_which_Kumagai_Oba_correction_eV": 0.892}, {"method": "HSE06, with r²SCAN's change to the finer mesh in its energy", "charge": 2, "stable_for_fermi_levels_eV": null, "net_spin_μB": 1, "structure": "One Au lies on a 4-fold site of Si, with 4 Si at 2.45 to 2.47 Å. Its largest moments, in μB, are 0.28 on Si and 0.19 on Au.", "energy_eV": {"HSE06": -12514.024}, "of_which_Kumagai_Oba_correction_eV": 0.427}, {"method": "HSE06, with r²SCAN's change to the finer mesh in its energy", "charge": 1, "stable_for_fermi_levels_eV": [0.0, 0.19], "net_spin_μB": 2, "structure": "One Au lies on a 4-fold site of Si, with 4 Si at 2.44 to 2.47 Å. Its largest moments, in μB, are 0.36 on Au, 0.30 on Si, 0.24 on Si and 0.22 on Si.", "energy_eV": {"HSE06": -12514.105}, "of_which_Kumagai_Oba_correction_eV": 0.129, "nearest_atoms": ["Au 0.00 0.00 0.00", "Si -1.37 1.34 -1.50", "Si 1.51 1.33 1.37", "Si -1.38 -1.46 1.39", "Si 1.45 -1.39 -1.43"], "next_state_found": {"method": "HSE06, with r²SCAN's change to the finer mesh in its energy", "higher_by_eV": {"HSE06": 0.07}, "net_spin_μB": 0, "structure": "One Au lies on a 4-fold site of Si, with 4 Si at 2.38 to 2.45 Å."}}, {"method": "HSE06, with r²SCAN's change to the finer mesh in its energy", "charge": 0, "stable_for_fermi_levels_eV": [0.19, 0.68], "net_spin_μB": 3, "structure": "One Au lies on a 4-fold site of Si, with 4 Si at 2.43 to 2.44 Å. Its largest moments, in μB, are 0.55 on Au, 0.31 on Si, 0.30 on Si, 0.30 on Si and 0.30 on Si.", "energy_eV": {"HSE06": -12513.919}, "of_which_Kumagai_Oba_correction_eV": 0, "nearest_atoms": ["Au 0.00 0.00 0.00", "Si 1.41 -1.40 1.40", "Si -1.40 1.41 1.40", "Si -1.40 -1.40 -1.42", "Si 1.40 1.41 -1.41"], "next_state_found": {"method": "HSE06, with r²SCAN's change to the finer mesh in its energy", "higher_by_eV": {"HSE06": 0.1}, "net_spin_μB": 1, "structure": "One Au lies on a 4-fold site of Si, with 4 Si at 2.38 to 2.44 Å. Its largest moments, in μB, are 0.22 on Si, 0.18 on Au and 0.17 on Si."}}, {"method": "HSE06, with r²SCAN's change to the finer mesh in its energy", "charge": -1, "stable_for_fermi_levels_eV": [0.68, 1.14], "net_spin_μB": 0, "structure": "One Au lies on a 4-fold site of Si, with 4 Si at 2.39 Å.", "energy_eV": {"HSE06": -12513.238}, "of_which_Kumagai_Oba_correction_eV": 0.059, "nearest_atoms": ["Au 0.00 0.00 0.00", "Si 1.42 1.29 -1.43", "Si 1.39 -1.24 1.50", "Si -1.51 -1.23 -1.39", "Si -1.47 1.20 1.46"], "next_state_found": {"method": "HSE06, with r²SCAN's change to the finer mesh in its energy", "higher_by_eV": {"HSE06": 0.06}, "net_spin_μB": 2, "structure": "One Au lies on a 4-fold site of Si, with 4 Si at 2.38 to 2.41 Å. Its largest moments, in μB, are 0.38 on Au, 0.26 on Si, 0.25 on Si and 0.25 on Si."}}, {"method": "HSE06, with r²SCAN's change to the finer mesh in its energy", "charge": -2, "stable_for_fermi_levels_eV": null, "net_spin_μB": 1, "structure": "One Au lies on a 4-fold site of Si, with 4 Si at 2.37 to 2.39 Å. Its largest moments, in μB, are 0.24 on Si and 0.20 on Au.", "energy_eV": {"HSE06": -12512.058}, "of_which_Kumagai_Oba_correction_eV": 0.315}, {"method": "HSE06, with r²SCAN's change to the finer mesh in its energy", "charge": -3, "stable_for_fermi_levels_eV": null, "net_spin_μB": 0, "structure": "One Au lies on a 4-fold site of Si, with 4 Si at 2.35 to 2.36 Å.", "energy_eV": {"HSE06": -12510.562}, "of_which_Kumagai_Oba_correction_eV": 0.764}], "search": {"charges_tried": [-5, -4, -3, -2, -1, 0, 1, 2, 3, 4, 5], "r2SCAN_relaxations_in_the_small_cell": 428, "r2SCAN_relaxations_in_the_main_cell": 20, "HSE06_relaxations": 10}, "host_crystal": {"lattice": "relaxed in r²SCAN", "primitive_cell_Å": ["0.0000 2.7221 -2.7221", "-2.7221 -2.7221 0.0000", "0.0000 2.7221 2.7221"], "atoms_Å": ["Si -2.0415 0.6805 -2.0416", "Si -0.6805 2.0416 2.0416"], "static_permittivity_in_r2SCAN_xx_yy_zz": [11.7, 11.7, 11.7], "supercells": {"small": {"atoms": 64, "nearest_image_Å": 10.9}, "main": {"atoms": 216, "nearest_image_Å": 16.3, "matrix": [[-3, -6, -3], [-3, 0, 3], [-3, 0, -3]], "k_point": [0.23, -0.23, -0.25]}, "large": {"atoms": 512, "nearest_image_Å": 21.8}}}, "notes_on_the_results": {"notes_with_values_in_HSE06_unless_they_name_another_method": ["Au_Si(+1) has another spin within 0.1 eV, so its spin is undecided.", "Au_Si(0) has another spin within 0.1 eV, so its spin is undecided.", "Au_Si(-1) has another spin within 0.1 eV, so its spin is undecided."]}, "run_times": ["search of many r²SCAN relaxations, four at a time, in the small cell, 11 runs (64 atoms): 247 to 1,202 s each on 16 vCPUs (AMD EPYC).", "r²SCAN relaxation, in the main cell, 21 runs: 70 to 288 s each on 8 vCPUs (AMD EPYC).", "HSE06 band edges, in the primitive cell (2 atoms): 7 s on 32 vCPUs (AMD EPYC).", "r²SCAN band edges, in the primitive cell, 2 runs (2 atoms): 6 to 14 s each on 32 vCPUs (AMD EPYC).", "HSE06 relaxation, in the main cell, 11 runs: 7 to 21 s each on one H100.", "r²SCAN single point, in the main cell on 2×2×2 k-points, 21 runs: 87 to 448 s each on 16 vCPUs (AMD EPYC).", "r²SCAN single point, in the main cell, 10 runs: 65 to 196 s each on 8 vCPUs (AMD EPYC).", "r²SCAN relaxation, in the large cell: 113 s on 32 vCPUs (AMD EPYC).", "r²SCAN relaxation, in the large cell, 7 runs: 10 to 18 s each on one H100."]}